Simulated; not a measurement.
{"formula": "TlAgTeO3", "space_group": "Iba2", "property": "piezoelectric response", "method": {"name": "r²SCAN+rVV10, from the Berry phases and stresses of strained cells, the Born charges and the vibrations at Γ, at 0 K, with the response to a field in r²SCAN", "program": "dft", "known_error": "In our tests of r²SCAN on three crystals like wurtzite, d₃₃ was 2 to 20% from the measured one, and a soft crystal's coefficients, or those whose electrons' and atoms' parts largely cancel, can be much further off."}, "notes": ["The coefficients are the independent ones of one domain, in Voigt's notation, with x along a and y in the plane of a and b. e is for a held strain, and d for a free crystal. Both change sign in the inverted crystal.", "The values leave out spin–orbit coupling.", "The remaining notes are on the crystal's structure and ground state.", "r²SCAN+rVV10 puts Cu's and Ag's filled d levels too high, so such a compound's gap is typically 0.8 to 1.5 eV too narrow, and can close.", "With spin–orbit coupling a gap in r²SCAN+rVV10 is usually too narrow, so it needn't be nearer the real one than the gap without."], "caution": "The crystal's structure or ground state is in some doubt; see the notes after the results.", "structure": {"cell": {"a": 11.119, "b": 14.885, "c": 5.036}, "sites": [["Tl", "8c", 0.1172, 0.0915, 0], ["Ag", "8c", 0.1138, 0.2385, 0.4719], ["Te", "8c", 0.133, 0.3961, 0.9539], ["O", "8c", 0.1082, 0.2721, -0.0046], ["O", "8c", 0.1532, 0.3941, 0.5825], ["O", "8c", 0.2019, 0.0995, 0.536]], "relaxed_in": "r²SCAN+rVV10", "starting_structure": "a calculated one from the Materials Project"}, "values": {"largest_longitudinal_e_C_per_m2": 1.02, "largest_longitudinal_d_pC_per_N": 29.1, "largest_shear_d_pC_per_N": 27.6, "size_of_hydrostatic_d_pC_per_N": 16.5, "largest_longitudinal_g_mV_m_per_N": 181, "largest_thickness_coupling_k2_percent": 15.0, "largest_shear_thickness_coupling_k2_percent": 7.4, "largest_clamped_film_e31f_C_per_m2": 0.47, "largest_harvesting_figure_GPa": 1.4, "e_C_per_m2": {"e15": 0.03, "e24": -0.04, "e31": -0.24, "e32": -0.01, "e33": -1.02}, "d_pC_per_N": {"d15": 1.7, "d24": -5.2, "d31": 4.6, "d32": 8.0, "d33": -29.1}, "elastic_constants_GPa": {"C11": 51.1, "C12": 23.2, "C13": 22.6, "C22": 62.3, "C23": 21.1, "C33": 44.3, "C44": 8.2, "C55": 14.9, "C66": 8.7}}, "ground_state": {"method": "r²SCAN+rVV10", "program": "dft", "energy_above_hull_meV_per_atom": 50, "magnetic_order": "none"}, "notes_on_the_results": {"notes": ["The longitudinal e is largest in size along c, at −1.02 C/m². Of that, +0.54 comes from the electrons with the atoms held, and −1.56 from the atoms' shifts.", "A plate's most nearly longitudinal thickness vibration has a coupling k² of up to 15.0%, with the plate's normal along c. Along it, the static permittivity with the cell held is 14.9, and the stiffness against stretching is 44 GPa. A shear thickness vibration's k² is up to 7.4%, with the normal along (x, y, z) = (0.00, 0.67, 0.74). Its motion is along (x, y, z) = (0.00, −0.68, 0.73), with an e of 0.40 C/m² in size and a stiffness at zero field of 15.6 GPa. The static permittivity along that normal is 14.7.", "In a film that its substrate holds in the plane, the transverse coefficient e₃₁,f, which is the charge on its faces for a stretch in the plane, is up to 0.47 C/m² in size, with the film's normal along c. With that normal, e₃₁,f is +0.47 C/m² for a stretch along (x, y, z) = (0.00, 1.00, 0.00), against +0.28 for one across that. Of the +0.47, −0.47 comes from the electrons with the atoms held, and +0.94 from the atoms' shifts, to which the vibration at 636 cm⁻¹ (89% O and 11% Te, by kinetic energy) gives +0.60. The harvesting figure e₃₁,f²/ε is up to 1.4 GPa, with the normal along c, where the film's relative permittivity is 17.6.", "In size, the largest longitudinal d is 29.1 pC/N, along c. The largest voltage coefficient g of a plate with electrodes on its faces, which is d over the free crystal's permittivity, both along its normal, is 181 mV m/N, along c. The largest shear coefficient of any cut is 27.6 pC/N in size, with the field along (x, y, z) = (0.00, 0.60, 0.80), and the shear in a plane that contains the field. The hydrostatic coefficient, which is the polarisation that an equal pressure on all sides gives, is 16.5 pC/N in size. For a field along the polar axis, in whichever sense gives the larger result, the least of the three principal strain coefficients is −8.0 pC/N.", "The remaining notes are on the crystal's structure and ground state.", "The ground state's band edges weren't searched for again with spin–orbit coupling, so its gap with that may be too wide."]}, "run_times": {"this_property": ["r²SCAN+rVV10 finite-difference Γ-point phonons with their ground state (24 atoms, 40 k-points): 8.8 min on 16 vCPUs (Intel Xeon).", "r²SCAN DFPT permittivity and Born charges with their ground state (24 atoms, 40 k-points, further k-points of its own for the field's response): 74 s on 16 vCPUs (Intel Xeon).", "r²SCAN+rVV10 single point with Berry-phase polarisation, 7 runs (24 atoms, 5×5×5 k-mesh): 29 to 53 s each on 16 vCPUs (Intel Xeon), summing to 4.2 min.", "Together these used 3.8 vCPU-hours."]}}